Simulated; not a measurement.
{"formula": "BaIn2TiF8", "space_group": "P2/m", "property": "relaxed structure and formation energy", "method": {"name": "r²SCAN+U (U = 1.4 eV on Ti)", "program": "dft", "known_error": "On oxides and halides with a U in our tests, it missed measured formation enthalpies by 0.03 eV per atom and volumes by 1% on average. Its competing phases and elements may have used any of our builds. Put on one zero, their energies agreed within 0.13 meV per atom in nine of ten, but about one magnetic run in fifty ended in another state."}, "notes": ["A learned potential took the relaxation's first steps, and DFT finished it. No distortion of lower symmetry was looked for, except any that an order of spins or orbitals brings, so the crystal may be unstable against one.", "The hull is built from a list of measured and predicted phases of these elements, in the same method. Most of those were relaxed by a learned potential and then loosely by DFT, which in a few left the potential's cell as it was.", "The energies of the metals with a U, and of O₂, F₂ and Cl₂, each have a shift that is fitted to measured formation enthalpies.", "In our tests on fluorides of Cr and Co, the method favoured the metal's higher valence by about 0.2 eV per metal atom, which bears on the energy above the hull.", "A label such as F1 counts that element's sites, in the structure's order.", "The formation energy is relative to bcc Ba, tetragonal In, Ti's fitted energy and F₂'s fitted energy.", "Our list of phases has no other structure of this formula, so none was compared.", "In our tests on five chlorides and bromides, the gap in r²SCAN with a U was up to 1.5 eV too narrow. We have tested no fluoride, whose gap may be several eV too narrow."], "values": {"formation_energy_eV_per_atom": -3.134, "energy_above_hull_meV_per_atom": 127, "band_gap_eV": 1.76, "gap_is_direct": false, "least_direct_gap_eV": 1.85, "density_g_per_cm3": 4.27, "volume_Å3_per_atom": 18.38, "magnetic_order": "none", "dimensions_of_bonding": 3, "is_polar": false, "nearest_neighbours_Å": {"Ti–F": 1.84, "In–F": 2.52, "Ba–F": 2.66}, "neighbours": {"Ba": "8 F (2 at 2.66, 4 at 2.70 and 2 at 2.93 Å)", "In": "6 F (2 at 2.52, 2 at 2.78 and 2 at 2.86 Å)", "Ti": "6 F (2 at 1.84 and 4 at 1.91 Å) [TiF₆ octahedron, angles 85 to 95°]", "F1": "2 In at 2.52 Å and 2 Ba at 2.66 and 2.93 Å", "F2": "1 Ti at 1.84 Å and 2 In at 2.86 Å", "F3": "1 Ti at 1.91 Å, 1 Ba at 2.70 Å and 1 In at 2.78 Å"}, "shortest_distances_of_other_pairs_Å": {"In–In": 3.64, "Ba–Ti": 3.78}, "lowest_mixture_of_other_formulas": [{"formula": "BaTiF6", "space_group": "R-3m", "share_of_atoms": 0.667, "formation_energy_eV_per_atom": -3.95, "structure_is_from": "the Materials Project"}, {"formula": "InF2", "space_group": "C2/c", "share_of_atoms": 0.25, "formation_energy_eV_per_atom": -2.512, "structure_is_from": "Alexandria"}, {"formula": "In", "share_of_atoms": 0.083}], "energy_above_that_mixture_meV_per_atom": 127}, "structure": {"cell": {"a": 4.598, "b": 7.566, "c": 6.349, "beta": 92.94}, "sites": [["Ba", "1a", 0, 0, 0], ["In", "2l", 0.5, 0.2592, 0.5], ["Ti", "1b", 0, 0.5, 0], ["F", "2m", 0.4822, 0, 0.2495], ["F", "2n", 0.3399, 0.5, 0.166], ["F", "4o", 0.1266, 0.3139, 0.8244]], "relaxed_in": "r²SCAN+U (U = 1.4 eV on Ti)", "before_relaxation": {"source": "a calculated one from the Alexandria database", "space_group": "P2/m", "cell": {"a": 4.819, "b": 7.615, "c": 6.399, "beta": 92.45}, "sites": [["Ba", "1a", 0, 0, 0], ["In", "2l", 0.5, 0.2601, 0.5], ["Ti", "1b", 0, 0.5, 0], ["F", "2m", 0.4547, 0, 0.2519], ["F", "2n", 0.3276, 0.5, 0.1635], ["F", "4o", 0.1247, 0.3139, 0.8229]]}}, "notes_on_the_results": {"notes": ["Through its 8 F, Ba shares edges with 2 Ba, 4 In and 2 Ti, and corners with 4 In. Through its 6 F, In shares edges with 2 Ba and 2 In, and corners with 2 Ba and 4 Ti. Through its 6 F, Ti shares edges with 2 Ba, and corners with 8 In.", "No moments survive from a start with parallel spins.", "Occupations of the d shells' natural orbitals, out of 1 for each spin, with U = 1.4 eV on Ti: Ti, 0.27, 0.25, 0.17, 0.16, 0.14 in both spins.", "The band gap is indirect, from the zone-boundary point k = (0.5, 0, −0.5) to the zone-boundary point k = (0.5, 0, 0). The least direct gap lies at the zone-boundary point k = (0.5, 0, 0). Here k is in the reciprocal axes of the conventional cell."]}, "run_times": {"relaxation_and_ground_state": ["The learned potential PET-MAD, first guess at the structure, which DFT may not use (12 atoms): 12 s on 4 vCPUs (AMD EPYC).", "r²SCAN+U single point (12 atoms, 54 k-points, spin-polarised): 17 s on 4 vCPUs (AMD EPYC).", "r²SCAN+U relaxation, 2 runs (12 atoms): 9 s (54 k-points, 8 steps) and 9 s (180 k-points, 2 steps) on 16 vCPUs (AMD EPYC).", "r²SCAN+U single point with band energies, 2 runs (12 atoms, 180 k-points): 10 s (bands at 21 k-points) and 15 s (bands at 101 k-points) on 16 vCPUs (AMD EPYC).", "Together these used 13 vCPU-minutes."]}}